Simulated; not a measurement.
{"formula": "C14H11ClN2O4S", "space_group": "P2_1", "property": "band gap", "method": {"name": "HSE06, without phonons or spin–orbit coupling, but for the values that name the coupling", "program": "dft", "known_error": "In our tests on crystals of molecules or rare-gas atoms, HSE06's gap was 2 to 4.6 eV narrower than our G₀W₀'s and 3.8 narrower than one measured band gap, though 0.3 above one edge of absorption."}, "notes": ["HSE06's band edges were sought on its k-mesh, at points where the ground state's bands lie at or near their edges, and where its own levels pointed to a narrower gap. So a place that symmetry doesn't fix is usually taken from those bands, and is only rough.", "Coordinates of k are in the reciprocal axes of the conventional cell."], "values": {"band_gap_eV": 4.38, "gap_type": "indirect, but nearly direct", "valence_top_at": "near k = (0.33, 0, 0)", "conduction_bottom_at": "zone-boundary point k = (0.5, 0, −0.5)", "least_direct_gap_eV": 4.4, "least_direct_gap_at": "zone-boundary point k = (0.5, 0, 0)", "band_gap_with_spin_orbit_eV": 4.38}, "structure": {"cell": {"a": 8.057, "b": 6.984, "c": 12.166, "beta": 103.46}, "sites": [["C", "2a", 0.0132, 0, 0.4714], ["C", "2a", 0.1142, 0.4663, 0.3522], ["C", "2a", 0.1233, 0.4988, 0.4659], ["C", "2a", 0.247, 0.578, 0.6582], ["C", "2a", 0.2644, 0.4825, 0.315], ["C", "2a", 0.2765, 0.5449, 0.5405], ["C", "2a", 0.2972, 0.269, 0.7718], ["C", "2a", 0.3567, 0.4447, 0.7435], ["C", "2a", 0.366, 0.8728, 0.1381], ["C", "2a", 0.4032, 0.1472, 0.8472], ["C", "2a", 0.4174, 0.5315, 0.3899], ["C", "2a", 0.426, 0.5621, 0.5042], ["C", "2a", 0.4288, 0.699, 0.1075], ["C", "2a", 0.4742, 0.996, 0.2112], ["H", "2a", -0.0057, 0.4286, 0.2948], ["H", "2a", -0.002, 0.5536, 0.6986], ["H", "2a", 0.0316, 0.825, 0.9234], ["H", "2a", 0.0548, 0.0691, 0.9267], ["H", "2a", 0.1664, 0.227, 0.7357], ["H", "2a", 0.2418, 0.8517, 0.6305], ["H", "2a", 0.2623, 0.4567, 0.227], ["H", "2a", 0.3565, 0.011, 0.8699], ["H", "2a", 0.426, 0.1321, 0.2327], ["H", "2a", 0.4531, 0.0978, 0.4391], ["H", "2a", 0.4676, 0.0449, 0.6409], ["O", "2a", 0.051, 0.7879, 0.1346], ["O", "2a", 0.1323, 0.1285, 0.1356], ["O", "2a", 0.1679, 0.9771, 0.5085], ["O", "2a", 0.2834, 0.7665, 0.6962], ["N", "2a", 0.0645, 0.5347, 0.6383], ["N", "2a", 0.1029, 0.9398, 0.9587], ["S", "2a", 0.1478, 0.9363, 0.0949], ["Cl", "2a", 0.3023, 0.5429, 0.0136]], "relaxed_in": "r²SCAN+rVV10", "starting_structure": "a measured one from the Crystallography Open Database"}, "ground_state": {"method": "r²SCAN+rVV10", "program": "dft", "energy_above_hull_meV_per_atom": 264, "band_gap_eV": 3.6, "magnetic_order": "none"}, "notes_on_the_results": {"notes": ["At their nearest, the two edges' k-points lie 0.27 Å⁻¹ apart.", "Spin–orbit coupling doesn't change the gap in r²SCAN on this structure, and so is taken not to change HSE06's."]}, "run_times": {"this_property": ["HSE06 single point with band energies (66 atoms, 12 k-points, bands at 6 k-points): 26 s on 32 vCPUs (AMD EPYC).", "r²SCAN single point, 2 runs (66 atoms): 16 s (18 k-points) and 48 s (60 k-points) on 16 vCPUs (Intel Xeon).", "r²SCAN single point with band energies, 3 runs (66 atoms, 18 k-points): from 27 s (bands at 33 k-points) to 48 s (bands at 44 k-points) on 16 vCPUs, summing to 1.8 min.", "r²SCAN+SOC single point with band energies (66 atoms, 18 k-points, with a search for the band edges over many further k-points): 4.7 min on 16 vCPUs (Intel Xeon).", "Together these used 2.2 vCPU-hours.", "Of these, the runs added for a study of the band edges with spin–orbit coupling (methods run: r²SCAN, r²SCAN+SOC) used 2.0 vCPU-hours.", "A calculation may also rest on runs that weren't added for it."]}}